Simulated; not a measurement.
{"formula": "V3B2", "space_group": "P4/mbm", "property": "electric field gradients and quadrupole couplings", "method": {"name": "r²SCAN", "program": "dft", "known_error": "In our tests on 74 crystals, 83 quadrupole couplings of various elements lay typically 10% from the measured ones, and within 25% four times in five, though small ones can be far off."}, "notes": ["The gradients are for atoms at rest. Vzz is the tensor's principal value of largest size. A coupling is the size of eQVzz/h, for the isotope's tabulated quadrupole moment Q (Stone, IAEA, INDC(NDS)-0833, 2021). A site's number counts its element's sites in the structure's order."], "caution": "Some of these results are doubtful; see the notes after them.", "values": {"sites": {"V1": {"Vzz_1e21_V_per_m2": 1.05, "asymmetry": 0.0, "isotope": "51V", "quadrupole_coupling_size_MHz": 1.32, "highest_NQR_line_MHz": 0.284}, "V2": {"Vzz_1e21_V_per_m2": -0.86, "asymmetry": 0.06, "isotope": "51V", "quadrupole_coupling_size_MHz": 1.08, "highest_NQR_line_MHz": 0.231}, "B": {"Vzz_1e21_V_per_m2": 0.25, "asymmetry": 0.48, "Vzz_axis": "along c", "isotope": "11B", "quadrupole_coupling_size_MHz": 0.242, "highest_NQR_line_MHz": 0.126}}}, "structure": {"cell": {"a": 5.701, "c": 3.007}, "sites": [["V", "2a", 0, 0, 0], ["V", "4h", 0.1783, 0.6783, 0.5], ["B", "4g", 0.3892, 0.8892, 0]], "relaxed_in": "r²SCAN", "starting_structure": "a measured one from the Crystallography Open Database"}, "ground_state": {"method": "r²SCAN", "program": "dft", "energy_above_hull_meV_per_atom": 0, "magnetic_order": "none"}, "notes_on_the_results": {"notes": ["By Löwdin's projections, B's p orbital along the axis of Vzz holds 0.92 electrons, and the two across it 0.95 each on average. These counts move charge from anions to cations, so they compare only between sites with like neighbours, and to about 0.03 electron. So small an imbalance says little about the gradient.", "At V1 and V2, a coarser mesh of k-points may change the gradient by up to a quarter, or by 0.04 × 10²¹ V/m² where it is small."]}, "run_times": {"this_property": ["r²SCAN single point with electric field gradients (10 atoms, 3,800 k-points): 8 s on 16 vCPUs (AMD EPYC).", "r²SCAN single point with electric field gradients (10 atoms, 1,792 k-points): 22 s on 4 vCPUs (Intel Xeon).", "r²SCAN single point (10 atoms, 882 k-points): 9 s on 4 vCPUs (AMD EPYC).", "Together these used 4.2 vCPU-minutes."]}}